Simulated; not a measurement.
{"formula": "GdB6", "space_group": "Pm-3m", "property": "the f ion's valence, multiplet and levels, and the gap that they leave", "method": {"name": "the Hubbard-I limit, starting from the crystal as relaxed in r²SCAN", "program": "Elk 10.2.4; Quantum ESPRESSO 7.5 for the free ion's tabulated level and orbital", "run_in": "PBEsol", "as_run": ["Hubbard-I limit, from all-electron PBEsol without spin in Elk, with Gd's 4f electrons held in its core. The model omits their mixing with the bands, and their crystal field. The count is changed on every Gd at once, so a dilute one's levels may differ."], "by_quantity": ["band gap: PBEsol with Hubbard-I f levels", "effective moment of the f ion: the free ion's multiplets, at 300 K", "position of the lowest empty 4f level, valence of the f ion: Hubbard-I limit"], "in_general": "All-electron PBEsol holds the f electrons in the core. Half an electron more or fewer gives the energy to gain or lose one. The free ion's multiplets are added, scaled to the lanthanides' measured spectra and ionisation energies (NIST). Mixing, crystal field and relaxation are left out. The loss energy is within 0.4 eV of EuO's and Ce₂O₃'s measured gaps, the gain energy 1 eV under Eu₂O₃'s (arXiv:1203.6771, cond-mat/0503667). Elk gives the crystal's levels, Quantum ESPRESSO the free ion's level and orbital, and TRIQS its multiplets. Our own scripts integrate the orbital's repulsion, add these up and choose the valence.", "caveats": ["The f level, and any gap that it sets, moves by about 0.3 eV with the size of the sphere in which the f electrons are held."]}, "notes": ["Hubbard-I limit, from all-electron PBEsol without spin in Elk, with Gd's 4f electrons held in its core. The model omits their mixing with the bands, and their crystal field. The count is changed on every Gd at once, so a dilute one's levels may differ.", "The free ion's ground multiplet is ⁸S7/2, with g = 1.99 and a saturated moment of 7.0 μB, and the next lies 3.7 eV higher. Its effective moment at 300 K is 7.9 μB."], "structure": {"cell": {"a": 4.1}, "sites": [["Gd", "1a", 0, 0, 0], ["B", "6f", 0.1991, 0.5, 0.5]], "relaxed_in": "r²SCAN", "starting_structure": "a measured one from the Crystallography Open Database"}, "values": {"f_ion's_valence_in_the_Hubbard-I_limit": 3, "energy_to_lift_an_f_electron_into_the_empty_bands_in_the_Hubbard-I_limit_in_eV": 9.4, "energy_to_bring_an_electron_from_the_filled_bands_into_the_f_shell_in_the_Hubbard-I_limit_in_eV": 3.7, "gap_in_the_Hubbard-I_limit_where_it_is_zero_or_a_4f_level_sets_it_in_eV": 0, "PBEsol_gap_of_the_bands_other_than_f_at_the_valence_in_the_Hubbard-I_limit_in_eV": 0, "free_f_ion's_effective_moment_at_300_K_in_μB": 7.9}, "notes_on_the_results": {"notes": ["Gd is trivalent here, with seven 4f electrons. For each Gd, it would cost 9.4 eV to lift one into the empty bands and 3.7 eV to bring one in from the filled bands.", "With trivalent Gd, the other bands are metallic in PBEsol, and the 4f levels lie those distances below and above the Fermi level.", "Before rounding, the two costs add up to 13.1 eV. Of that, +5.1 eV comes from Hund's rules and spin–orbit coupling. The other 8.0 eV is mostly the screened repulsion U between evenly spread 4f electrons, and partly the Fermi level's shift as the other bands fill or empty.", "Leaving the ion in an excited multiplet gives further strong peaks, which cost up to 0.6 eV more in photoemission (for the strongest peak)."]}, "run_times": {"this_calculation": ["Elk, PBEsol all-electron ground state with f electrons in the core, 3 runs (7 atoms): 15 to 17 s each on 16 vCPUs, summing to 48 s."]}}